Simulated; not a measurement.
{"formula": "PdPt2Te4", "space_group": "C2/m", "property": "band gap", "method": {"name": "HSE06, without phonons or spin–orbit coupling, but for the values that name the coupling", "program": "dft", "known_error": "In our tests HSE06 closed several narrow gaps, of up to 0.3 eV, and an optical one of 0.75 eV. A zero can also be false where the real crystal has a lower symmetry."}, "notes": ["The calculation keeps the crystal's symmetry, so it could miss a gap that needs orbitals or charges to order, or atoms to pair."], "structure": {"cell": {"a": 13.599, "b": 4.147, "c": 7.017, "beta": 121.31}, "sites": [["Pd", "2a", 0, 0, 0], ["Pt", "4i", 0.2543, 0, 0.2637], ["Te", "4i", 0.1281, 0, 0.4658], ["Te", "4i", 0.3653, 0, 0.0316]], "relaxed_in": "r²SCAN", "starting_structure": "a calculated one from the Alexandria database"}, "values": {"band_gap_eV": 0.0, "band_gap_with_spin_orbit_eV": 0.0}, "ground_state": {"method": "r²SCAN", "program": "dft", "energy_above_hull_meV_per_atom": 78, "band_gap_eV": 0.0, "band_gap_with_spin_orbit_eV": 0.0, "magnetic_order": "none"}, "notes_on_the_results": {"notes": ["When HSE06 is made self-consistent with spin–orbit coupling, there is still no gap."]}, "run_times": {"this_property": ["HSE06 single point with band energies (7 atoms, 108 k-points, bands at 11 k-points): 28 s on 16 vCPUs (AMD EPYC).", "HSE06 single point (7 atoms, 108 k-points): 19 s on 16 vCPUs (AMD EPYC).", "r²SCAN+SOC single point with band energies (7 atoms, 200 k-points, with a search for the band edges over many further k-points): 20 s on 16 vCPUs (AMD EPYC).", "HSE06+SOC single point with band energies (7 atoms, 108 k-points, bands at 4 k-points): 2.5 min on 32 vCPUs (AMD EPYC).", "Together these used 96 vCPU-minutes."]}}